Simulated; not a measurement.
{"formula": "Y3Au2In", "space_group": "P4/mmm", "property": "surface energy and work function", "of": {"face": "(0 0 1)", "terminations": ["Y, with Au at 1.72 Å beneath it as cut", "In, with Y at 2.04 Å beneath it as cut"]}, "method": {"name": "r²SCAN on a slab", "program": "dft", "known_error": "In our r²SCAN tests, work functions were 0.2 eV too low on average and up to 0.7 (37 faces of 16 crystals), and five elements' mean surface energies within 21% of measurement; compounds' are untested."}, "notes": ["The surface stress is rough: in our test on one face of a metal, it went from 0.8 to 1.9 N/m with the mesh and the thickness.", "The cut breaks 30.7 Y–In (3.26 Å) bonds per nm², for the two new faces together.", "The slab's two sides differ, so its energy and stress are their means, and any pair of numbers is in the order of the terminations.", "The slab is bare and stoichiometric. A learned potential (PET-OMat) chose its cut and starting positions, from which r²SCAN relaxed it, with its middle held. A reconstruction may have been missed, and no other thickness was tried.", "The values leave out spin–orbit coupling."], "values": {"mean_surface_energy_J_per_m2": 1.25, "work_function_eV": [3.25, 4.0], "mean_tensile_surface_stress_averaged_over_directions_N_per_m": 0.6, "outer_atoms_move_out_from_slab_middle_A": [{"Y": -0.1}, {"In": -0.07}]}, "structure": {"cell": {"a": 3.608, "c": 11.165}, "sites": [["Y", "1a", 0, 0, 0], ["Y", "2g", 0, 0, 0.3176], ["Au", "2h", 0.5, 0.5, 0.1634], ["In", "1d", 0.5, 0.5, 0.5]], "relaxed_in": "r²SCAN", "starting_structure": "a calculated one from the Alexandria database", "slab": {"atoms": 6, "thickness_A": 11.2, "surface_cell": {"a": 3.61, "b": 3.61, "gamma": 90.0}}}, "ground_state": {"method": "r²SCAN", "program": "dft", "energy_above_hull_meV_per_atom": 33, "magnetic_order": "none"}, "run_times": {"this_property": ["The learned potential PET-OMat, first guess at the structure, which DFT may not use (6 atoms): 10 s on 4 vCPUs (AMD EPYC).", "The learned potential PET-OMat, screening and relaxations of candidate slabs, 3 runs (at most 112 atoms): from 18 s (1 face) to 3.6 min (14 faces) on 16 vCPUs, summing to 4.7 min.", "r²SCAN relaxation in a fixed cell, 3 runs (cell with vacuum): from 68 s (30 atoms, 30 k-points, 5 steps) to 88 s (48 atoms, 20 k-points, 5 steps) on 16 vCPUs (Intel Xeon), summing to 3.8 min.", "r²SCAN relaxation in a fixed cell (6 atoms, 100 k-points, cell with vacuum, 4 steps): 22 s on 4 vCPUs (Intel Xeon).", "r²SCAN single point, 4 runs: from 28 s (30 atoms, 60 k-points, cell with vacuum) to 65 s (24 atoms, 75 k-points, cell with vacuum) on 16 vCPUs, summing to 3.3 min.", "r²SCAN single point, 4 runs (6 atoms): from 38 s (1,350 k-points) to 96 s (1,560 k-points) on 4 vCPUs (Intel Xeon), summing to 3.9 min.", "Together these used 3.4 vCPU-hours.", "These runs were for 4 cuts of its faces together."]}}